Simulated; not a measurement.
{"formula": "Ca2Rh3IrSb4", "space_group": "P-4m2", "property": "Mössbauer parameters", "of": {"nucleus": "121Sb"}, "method": {"name": "r²SCAN", "program": "dft", "known_error": "In our tests its isomer shifts missed 16 measured ones by 0.5 mm/s on average, and its quadrupole couplings missed 83 measured ones of various elements, three of them Sb's, by 10% in the median."}, "notes": ["The parameters are for atoms at rest. Velocities are for the γ ray of 37.13 keV. The coupling is eQVzz, for the ground level's tabulated quadrupole moment Q of −543 mb (Stone, IAEA, INDC(NDS)-0833, 2021). A site's number counts its element's sites in the structure's order.", "The hyperfine field rests on the calculated magnetic order, leaves out its orbital and dipolar parts, and isn't given as a value. At Sb in Pd₂MnSb it was 15% too large (Phys. Rev. C 13, OSTI 7362589).", "The isomer shift is against InSb, from the density at the nucleus by a straight line that is fitted to the measured shifts of 16 sites. In our tests that line put InSb itself at +0.47 mm/s, and not at zero. How well it ranks similar crystals hasn't been tested.", "Spin–orbit coupling is left out, which can move the gradients at and beside Ir and Sb. In our tests it moved some heavy elements' by next to nothing, and Bi's in Bi₂Se₃ by over half.", "The gradients are those of the magnetic state, whose order, uneven filling of the orbitals or slight distortion can give a site a gradient or an asymmetry that the structure's symmetry forbids."], "caution": "The crystal's structure or ground state is in some doubt; see the notes after the results.", "structure": {"cell": {"a": 4.433, "c": 10.78}, "sites": [["Ca", "2g", 0, 0.5, 0.2453], ["Rh", "1a", 0, 0, 0], ["Rh", "2g", 0, 0.5, 0.6282], ["Ir", "1b", 0.5, 0.5, 0], ["Sb", "1c", 0.5, 0.5, 0.5], ["Sb", "1d", 0, 0, 0.5], ["Sb", "2g", 0, 0.5, 0.8665]], "relaxed_in": "r²SCAN", "starting_structure": "a calculated one from the Alexandria database"}, "values": {"sites": {"Sb1": {"isomer_shift_mm_per_s": 1.39, "quadrupole_coupling_mm_per_s": 7.7, "Vzz_1e21_V_per_m2": -17.6, "asymmetry": 0, "Vzz_axis": "along c", "contact_hyperfine_field_T": null}, "Sb2": {"isomer_shift_mm_per_s": 1.42, "quadrupole_coupling_mm_per_s": 7.59, "Vzz_1e21_V_per_m2": -17.3, "asymmetry": 0, "Vzz_axis": "along c", "contact_hyperfine_field_T": null}, "Sb3": {"isomer_shift_mm_per_s": 2.14, "quadrupole_coupling_mm_per_s": 3.56, "Vzz_1e21_V_per_m2": -8.12, "asymmetry": 0.08, "Vzz_axis": "along c (towards a neighbouring Rh)", "contact_hyperfine_field_T": null}}, "mean_isomer_shift_mm_per_s": 1.77}, "ground_state": {"method": "r²SCAN", "program": "dft", "energy_above_hull_meV_per_atom": 66, "magnetic_order": "ferromagnetic", "kind_of_order_is_decided_in_this_method": false}, "notes_on_the_results": {"notes": ["At Sb1 the calculation gives a contact hyperfine field of +0.2 T, counted as positive along the crystal's net spin moment.", "At Sb2 the calculation gives a contact hyperfine field of −0.3 T, counted as positive along the crystal's net spin moment.", "At Sb3 the calculation gives a contact hyperfine field of +1.2 T, counted as positive along the crystal's net spin moment.", "By Löwdin's projections, Sb1's valence shell holds 1.55 s and 3.39 p electrons, of which the p orbital along the axis of Vzz holds 1.30 electrons, and the two across it 1.04 each on average; Sb2's valence shell holds 1.55 s and 3.39 p electrons, of which the p orbital along the axis of Vzz holds 1.30 electrons, and the two across it 1.04 each on average; Sb3's valence shell holds 1.53 s and 3.50 p electrons, of which the p orbital along the axis of Vzz holds 1.17 electrons, and the two across it 1.16 each on average. These counts move charge from anions to cations, so they compare only between sites with like neighbours, and to about 0.03 electron. In our tests such counts followed large changes of a gradient, but not always those of about 10%. In a few test crystals an s electron was worth about −19 mm/s of shift, and a p electron +1.", "The remaining notes are on the crystal's structure and ground state.", "The magnetic order is undecided, since the lowest states are too close to rank with confidence. DFT often gives a metal weak moments that the real one lacks, so this one's may not be real."]}, "run_times": {"this_property": ["r²SCAN single point with electric field gradients, 2 runs (10 atoms, spin-polarised): 63 s (864 k-points) and 3.2 min (1,960 k-points) on 16 vCPUs (Intel Xeon).", "r²SCAN single point (10 atoms, 432 k-points, spin-polarised): 56 s on 16 vCPUs (Intel Xeon).", "Together these used 84 vCPU-minutes."]}}